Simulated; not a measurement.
{"material": "amorphous SiO₂/largely crystalline HfO₂ with an oxide layer of 75% B and 25% Ce", "family": "dipole layers between amorphous silica and largely crystalline hafnia", "design": {"dopant": "B", "codopant": "Ce", "share": 25}, "added_cations_1e14_per_cm2": {"B": 5.44, "Ce": 1.81}, "method": "Learned potentials made this structure. NEP89 quenched the two films, and PET-MAD relaxed them, and then, with every mass set to 25 u, melted the middle of the stack at 5000 K, held it at 3200 K for 4.5 ps, cooled it to 1400 K in 9 ps and then to 100 K, and relaxed it. r²SCAN at 500 eV (PAW, Γ point, dipole correction) then relaxed it for up to 12 steps, towards 0.12 eV/Å. Atoms tagged 0 stayed where the potentials put them, and those tagged 2 moved as one body. The undoped stacks' and crystalline oxides' values were calculated beforehand in the DFT code, with the same PAW files. A threshold shift is the vacuum step of a blank, which is the same stack with a layer of HfO₂, less this stack's.", "check_against_measurements": "This method missed its check: for six elements, differences between mean shifts were 0.32 V off, where 0.25 was allowed and predicting no change gives 0.44. That supports a large change's direction, and not its size. The other quantities are unchecked. No measured shift was compared for B. No measured shift was compared for Ce.", "limits": "There is no silicon channel, gate metal or fixed charge, and the layer was put at the interface by hand. The potentials have no explicit long-range electrostatics. PET-MAD's energies favour large dipoles more than r²SCAN's do, so it probably exaggerates differences between layers. The slab's free faces can set its gap. The melt's height is fixed by an assumed volume for each oxide, which the added thickness mostly repeats.", "note": "This is one small glass. Its step scatters from glass to glass by 0.6 to 1.2 V, depending on the layer, so only the mean of many is a prediction. A state's shares are as the DFT code divides it among the atoms, and another division would give other shares.", "zero_of_the_shifts": "The blank only adds HfO₂ to HfO₂, which should shift nothing, yet its vacuum step lies 0.26 ± 0.05 V from that of the stack with no layer, for an unknown cause. So the zero of these shifts is unsure by about that much, and those from the blank were mostly more negative than the measured ones.", "threshold_shift_of_all_cells_V": {"mean": -0.508, "standard_error": 0.073, "cells": 122, "mean_from_the_stack_with_no_layer": -0.241}, "r2SCAN": {"vacuum_step_hafnia_less_silica_eV": -0.317, "slab_gap_eV": 0.803, "highest_filled_state_shares": {"O": 0.95, "Si": 0.0, "Hf": 0.04, "Ce": 0.0, "B": 0.0}, "lowest_empty_state_shares": {"O": 0.04, "Si": 0.0, "Hf": 0.0, "Ce": 0.96, "B": 0.0}, "threshold_shift_V": -1.327, "largest_force_left_eV_per_angstrom": 0.11, "dopants": {"B": {"effective_coordination_number": 2.88, "oxygen_bond_angstrom": 1.369, "share_of_its_oxygens_on_Si": 0.25, "share_of_its_oxygens_on_Hf": 0.62}, "Ce": {"effective_coordination_number": 3.76, "oxygen_bond_angstrom": 2.133, "share_of_its_oxygens_on_Si": 0.62, "share_of_its_oxygens_on_Hf": 0.5}}, "Si_O_Si_bridges": 41, "oxygens_on_one_Si": 14, "O_O_bonds": 0}, "structure_from_the_learned_potentials": {"cell_angstrom": [10.5, 10.5, 29.0], "elements": "O O O O O O Si Si Si O O O Si O Si Si Si Si O O O O O Si O O O Si O O Si O O O Si O O O Si O O Si O O O O O Si Si O Si O O O O O Si O O Si O Si O Si Si Si O O Si O O O O Hf Hf O Hf Hf O O Hf O O O Hf O O O O O O O Hf O Hf O O O O O Hf Hf O O O Hf Hf Hf O Hf O Hf O O O Hf O Hf O O O O O Hf O O O O O Hf O O Hf O Hf O O O Hf O O Hf Hf O O O Ce O O B B O B O Ce O O B B O O O B O O", "tags": "110011000000110100011000011101011011011011000001000010111000010101010111122221121222212121222121212221222112111121121212212111122212111111112212111111111111111111111", "positions_angstrom": [[7.999, 7.317, 12.062], [8.115, 5.132, 17.269], [2.245, 6.961, 6.045], [9.739, 0.756, 5.259], [1.27, 0.899, 11.204], [7.11, 9.894, 10.179], [4.377, 3.445, 6.827], [8.325, 4.834, 6.607], [2.793, 5.748, 6.974], [3.972, 4.904, 6.194], [1.731, 2.239, 8.897], [9.006, 8.667, 5.586], [5.41, 7.256, 17.037], [4.677, 8.438, 12.898], [6.05, 4.673, 8.835], [7.26, 3.35, 11.218], [5.438, 9.182, 6.663], [8.047, 7.608, 6.384], [8.058, 1.578, 7.03], [3.337, 2.412, 10.993], [3.825, 7.74, 10.564], [2.16, 9.079, 7.796], [0.265, 2.458, 6.835], [9.608, 6.411, 8.618], [4.755, 3.789, 8.387], [7.143, 3.921, 9.739], [9.658, 0.391, 14.995], [0.904, 9.865, 11.461], [3.973, 8.956, 5.988], [9.825, 5.09, 12.385], [6.451, 1.424, 6.907], [8.725, 2.777, 11.486], [7.762, 10.112, 13.311], [10.213, 9.863, 7.466], [8.663, 5.948, 11.663], [0.738, 3.363, 11.045], [1.187, 9.284, 5.388], [5.463, 5.924, 9.664], [4.593, 1.562, 11.522], [9.506, 5.06, 7.72], [9.187, 6.022, 10.129], [9.269, 9.772, 13.877], [5.422, 9.258, 8.306], [1.712, 4.614, 7.445], [3.032, 2.526, 6.713], [6.487, 8.022, 6.257], [5.645, 2.652, 6.195], [3.874, 6.318, 9.811], [9.346, 2.083, 6.169], [3.34, 6.514, 8.286], [2.411, 8.58, 6.26], [6.914, 4.845, 7.454], [3.27, 5.063, 14.853], [8.411, 7.38, 7.992], [0.52, 9.308, 9.982], [7.848, 5.533, 14.386], [1.785, 2.252, 10.519], [0.404, 7.352, 8.389], [8.251, 6.157, 5.67], [1.647, 2.975, 7.468], [6.047, 0.08, 6.104], [3.342, 8.01, 12.115], [5.942, 1.275, 8.44], [10.078, 3.466, 12.173], [10.173, 9.781, 5.845], [5.845, 10.424, 9.345], [8.738, 3.546, 5.685], [4.771, 0.237, 10.567], [0.667, 8.96, 8.41], [5.987, 2.432, 11.462], [2.196, 9.131, 12.091], [4.562, 1.118, 13.066], [4.179, 2.365, 15.878], [2.166, 4.485, 22.209], [9.163, 4.478, 22.215], [0.414, 0.343, 21.917], [0.419, 7.068, 23.31], [7.369, 5.387, 19.263], [5.697, 1.187, 20.114], [7.417, 5.594, 21.93], [9.994, 7.86, 18.996], [7.417, 0.344, 21.924], [5.668, 5.924, 23.741], [0.398, 3.065, 21.726], [3.915, 1.815, 23.31], [8.7, 2.966, 16.326], [2.164, 0.675, 23.727], [6.776, 7.493, 16.176], [5.663, 3.113, 23.695], [2.396, 10.124, 20.095], [2.174, 8.368, 23.673], [3.933, 8.317, 21.722], [0.41, 1.816, 23.309], [2.143, 4.6, 20.126], [3.924, 7.07, 23.31], [0.004, 5.813, 16.17], [9.17, 8.365, 23.687], [7.314, 4.793, 12.15], [2.17, 5.928, 23.733], [2.158, 3.115, 23.676], [5.669, 9.73, 22.206], [0.61, 0.448, 18.952], [9.166, 0.67, 23.735], [3.918, 0.344, 21.915], [5.674, 8.366, 23.685], [7.562, 1.868, 19.713], [3.769, 1.498, 19.888], [5.669, 4.479, 22.218], [1.179, 9.021, 18.083], [2.718, 2.562, 17.169], [3.198, 4.845, 17.216], [5.518, 1.91, 14.626], [5.66, 0.67, 23.733], [9.747, 9.675, 19.856], [0.284, 5.887, 18.573], [7.413, 1.816, 23.317], [3.947, 3.125, 18.741], [9.165, 9.729, 22.208], [9.158, 8.312, 14.595], [9.172, 5.923, 23.739], [3.923, 3.066, 21.729], [5.661, 6.132, 18.18], [3.921, 5.592, 21.925], [8.754, 6.74, 15.761], [9.648, 1.881, 19.39], [7.288, 3.256, 18.285], [7.61, 0.296, 18.508], [9.156, 3.113, 23.693], [7.411, 3.063, 21.732], [2.167, 9.734, 22.202], [3.249, 7.136, 19.096], [0.415, 5.591, 21.924], [3.108, 8.994, 18.533], [1.7, 2.091, 19.488], [0.372, 3.7, 19.576], [9.0, 4.353, 20.104], [4.163, 6.755, 16.129], [5.056, 8.749, 17.608], [3.877, 5.227, 19.214], [5.655, 4.706, 20.166], [0.413, 8.316, 21.724], [7.421, 7.07, 23.317], [10.359, 2.224, 15.505], [7.423, 8.314, 21.727], [2.329, 4.272, 12.932], [0.959, 1.311, 17.011], [7.349, 9.711, 16.866], [6.517, 3.549, 14.048], [3.426, 0.645, 18.05], [7.208, 4.631, 13.684], [3.523, 5.543, 16.093], [3.103, 5.235, 10.804], [0.343, 5.247, 17.356], [10.22, 2.774, 13.588], [6.582, 8.968, 12.045], [2.691, 6.621, 12.678], [6.493, 0.58, 15.615], [2.708, 5.361, 12.15], [8.059, 3.747, 17.213], [8.312, 7.026, 19.58], [10.232, 9.74, 12.555], [0.652, 3.867, 17.496], [2.404, 4.144, 14.329], [9.082, 8.164, 17.28], [1.79, 3.204, 15.132]]}, "structure_after_r2SCAN": {"cell_angstrom": [10.5, 10.5, 29.0], "elements": "O O O O O O Si Si Si O O O Si O Si Si Si Si O O O O O Si O O O Si O O Si O O O Si O O O Si O O Si O O O O O Si Si O Si O O O O O Si O O Si O Si O Si Si Si O O Si O O O O Hf Hf O Hf Hf O O Hf O O O Hf O O O O O O O Hf O Hf O O O O O Hf Hf O O O Hf Hf Hf O Hf O Hf O O O Hf O Hf O O O O O Hf O O O O O Hf O O Hf O Hf O O O Hf O O Hf Hf O O O Ce O O B B O B O Ce O O B B O O O B O O", "tags": "110011000000110100011000011101011011011011000001000010111000010101010111122221121222212121222121212221222112111121121212212111122212111111112212111111111111111111111", "positions_angstrom": [[8.262, 7.499, 11.998], [8.508, 5.563, 17.154], [2.245, 6.961, 6.045], [9.739, 0.756, 5.259], [1.493, 1.035, 11.183], [7.19, 9.888, 10.106], [4.377, 3.445, 6.827], [8.325, 4.834, 6.607], [2.793, 5.748, 6.974], [3.972, 4.904, 6.194], [1.731, 2.239, 8.897], [9.006, 8.667, 5.586], [5.755, 7.652, 16.874], [4.914, 8.623, 12.749], [6.05, 4.673, 8.835], [7.389, 3.477, 11.264], [5.438, 9.182, 6.663], [8.047, 7.608, 6.384], [8.058, 1.578, 7.03], [3.531, 2.568, 10.879], [3.953, 7.87, 10.459], [2.16, 9.079, 7.796], [0.265, 2.458, 6.835], [9.608, 6.411, 8.618], [4.755, 3.789, 8.387], [7.114, 3.908, 9.761], [9.875, 0.673, 14.988], [1.1, 10.011, 11.396], [3.973, 8.956, 5.988], [10.014, 5.245, 12.365], [6.451, 1.424, 6.907], [8.886, 2.968, 11.48], [8.042, 10.564, 13.131], [10.213, 9.863, 7.466], [8.808, 6.062, 11.671], [0.926, 3.524, 10.994], [1.187, 9.284, 5.388], [5.524, 5.979, 9.603], [4.711, 1.691, 11.544], [9.506, 5.06, 7.72], [9.208, 5.998, 10.109], [9.488, 10.132, 13.8], [5.422, 9.258, 8.306], [1.712, 4.614, 7.445], [3.032, 2.526, 6.713], [6.487, 8.022, 6.257], [5.645, 2.652, 6.195], [3.958, 6.42, 9.772], [9.346, 2.083, 6.169], [3.34, 6.514, 8.286], [2.411, 8.58, 6.26], [6.914, 4.845, 7.454], [3.554, 5.374, 14.76], [8.411, 7.38, 7.992], [0.604, 9.4, 9.968], [8.101, 5.842, 14.294], [1.954, 2.386, 10.488], [0.404, 7.352, 8.389], [8.251, 6.157, 5.67], [1.647, 2.975, 7.468], [6.047, 0.08, 6.104], [3.553, 8.185, 12.016], [5.942, 1.275, 8.44], [10.277, 3.631, 12.129], [10.173, 9.781, 5.845], [5.882, 10.424, 9.344], [8.738, 3.546, 5.685], [4.93, 0.34, 10.634], [0.667, 8.96, 8.41], [6.162, 2.52, 11.663], [2.402, 9.289, 11.997], [4.519, 1.325, 13.092], [4.45, 2.762, 15.796], [2.661, 5.042, 22.081], [9.658, 5.036, 22.087], [0.909, 0.9, 21.789], [0.914, 7.625, 23.182], [7.816, 5.878, 19.164], [6.181, 1.464, 19.946], [7.912, 6.151, 21.802], [10.366, 8.364, 18.805], [7.912, 0.902, 21.796], [6.163, 6.482, 23.613], [0.893, 3.622, 21.598], [4.41, 2.372, 23.182], [9.072, 3.379, 16.249], [2.659, 1.232, 23.599], [7.13, 7.891, 16.032], [6.158, 3.67, 23.566], [2.84, 10.632, 19.979], [2.669, 8.925, 23.545], [4.428, 8.874, 21.594], [0.905, 2.374, 23.181], [2.597, 5.126, 19.993], [4.419, 7.627, 23.182], [0.363, 6.228, 16.012], [9.665, 8.923, 23.559], [7.466, 4.974, 12.125], [2.665, 6.486, 23.605], [2.652, 3.672, 23.548], [6.164, 10.287, 22.078], [1.018, 0.924, 18.944], [9.661, 1.227, 23.607], [4.413, 0.902, 21.787], [6.169, 8.924, 23.557], [8.036, 2.25, 19.62], [4.27, 1.962, 19.754], [6.164, 5.036, 22.09], [1.559, 9.524, 18.012], [3.035, 3.023, 17.151], [3.564, 5.274, 17.125], [5.669, 2.186, 14.506], [6.155, 1.227, 23.605], [10.111, 10.157, 19.767], [0.699, 6.459, 18.396], [7.908, 2.373, 23.189], [4.426, 3.594, 18.64], [9.66, 10.286, 22.08], [9.258, 8.659, 14.428], [9.667, 6.48, 23.611], [4.418, 3.623, 21.601], [6.06, 6.549, 18.015], [4.416, 6.149, 21.797], [9.07, 7.086, 15.648], [10.09, 2.376, 19.435], [7.762, 3.716, 18.268], [8.18, 0.886, 18.178], [9.651, 3.67, 23.565], [7.906, 3.62, 21.604], [2.662, 10.291, 22.074], [3.677, 7.608, 18.918], [0.91, 6.148, 21.796], [3.502, 9.47, 18.41], [2.168, 2.605, 19.3], [0.837, 4.223, 19.502], [9.506, 4.975, 19.98], [4.556, 7.1, 15.93], [5.413, 9.158, 17.418], [4.34, 5.698, 19.094], [6.118, 5.225, 20.051], [0.908, 8.873, 21.596], [7.916, 7.627, 23.188], [10.658, 2.509, 15.464], [7.918, 8.872, 21.599], [2.483, 4.505, 12.93], [1.268, 1.719, 16.987], [7.696, 10.098, 16.729], [6.75, 3.828, 14.102], [3.87, 1.106, 17.936], [7.425, 4.892, 13.7], [3.876, 5.908, 15.966], [3.206, 5.377, 10.793], [0.732, 5.734, 17.225], [10.504, 2.914, 13.513], [6.89, 9.167, 12.107], [2.9, 6.831, 12.638], [6.657, 0.807, 15.4], [2.863, 5.566, 12.133], [8.464, 4.177, 17.15], [8.627, 7.608, 19.324], [10.476, 9.974, 12.53], [1.035, 4.364, 17.438], [2.638, 4.46, 14.318], [9.486, 8.621, 17.059], [2.027, 3.553, 15.141]]}, "run_times": ["melt and quench of 2 cells with the learned potential PET-MAD, 64 runs (165 atoms): 2,127 to 4,550 s each on 4 vCPUs (AMD EPYC, Intel Xeon).", "r²SCAN relaxation, 126 runs (165 atoms): 375 to 9,217 s each on 16 vCPUs (AMD EPYC, Intel Xeon).", "HSE06 single point, 3 runs (165 atoms): 893 to 955 s each on 16 vCPUs (Intel Xeon).", "r²SCAN relaxation, with no result as it passed its time limit: 21,604 s on 16 vCPUs (Intel Xeon)."]}